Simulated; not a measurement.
{"formula": "ScNbPt2Sn2", "space_group": "Pmn2_1", "property": "band gap under pressure", "method": {"name": "r²SCAN, from cells of slightly less and more volume with the shape and atoms relaxed, at 0 K", "program": "dft", "known_error": "In our tests of r²SCAN on nine mostly stiff crystals without moments, the gap's dE/d ln V was on average 1.0 eV from the measured one and its dE/dP 7 meV per GPa, though a soft crystal's error per GPa can be many times that."}, "notes": ["The slopes leave out spin–orbit coupling, which can change them.", "The remaining notes are on the crystal's structure and ground state.", "In an intermetallic compound, boride, carbide or silicide of a transition metal, the gap in r²SCAN can be too wide as well as too narrow."], "caution": "Some of these results are doubtful; see the notes after them.", "values": {"gap_slope_with_pressure_meV_per_GPa": 0.8, "gap_slope_with_log_volume_eV": -0.11, "least_direct_gap_slope_with_log_volume_eV": -0.72, "hydrostatic_bulk_modulus_GPa": 144}, "structure": {"cell": {"a": 4.45, "b": 8.914, "c": 6.298}, "sites": [["Sc", "2a", 0, 0.1229, 0], ["Nb", "2a", 0, 0.6254, 0.009], ["Pt", "2a", 0, 0.3842, 0.2664], ["Pt", "2a", 0, 0.865, 0.2437], ["Sn", "2a", 0, 0.1219, 0.4953], ["Sn", "2a", 0, 0.6292, 0.5146]], "relaxed_in": "r²SCAN", "starting_structure": "a calculated one from the Open Quantum Materials Database"}, "ground_state": {"method": "r²SCAN", "program": "dft", "energy_above_hull_meV_per_atom": 14, "band_gap_eV": 0.61, "band_gap_with_spin_orbit_eV": 0.58, "magnetic_order": "none"}, "notes_on_the_results": {"notes": ["With 2% less and more volume (steps of 0.02 in ln V), and the shape and atoms relaxed, the pressure changes by +3.01 and −2.74 GPa, which is a bulk modulus of 144 GPa. Each 1% of volume changes a by 0.33%, b by 0.34% and c by 0.34%.", "The r²SCAN gap changes by +2 meV when squeezed and by −2 meV when stretched, so dE/d ln V is −0.11 eV and dE/dP is 0.8 meV per GPa.", "The least direct gap changes by +15 meV when squeezed and by −14 meV when stretched, so its dE/d ln V is −0.72 eV and its dE/dP is 5.0 meV per GPa.", "A slope of under 1 eV in the volume is within the method's error, so even its sign is unsure.", "The remaining notes are on the crystal's structure and ground state.", "The crystal lies 14 meV per atom above another structure of this formula, one from our own calculations in space group I-42d."]}, "run_times": {"this_property": ["r²SCAN relaxation in a fixed cell, 6 runs (12 atoms, 144 k-points): from 10 s (1 step) to 23 s (4 steps) on 16 vCPUs (AMD EPYC), summing to 1.9 min.", "r²SCAN single point with band energies, 3 runs (12 atoms, 96 k-points, bands at 37 k-points): 30 to 31 s each on 4 vCPUs (AMD EPYC), summing to 92 s.", "Together these used 36 vCPU-minutes."]}}